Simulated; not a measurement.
{"formula": "PbZrO3", "space_group": "Cm", "property": "band gap", "method": {"name": "HSE06, without phonons or spin–orbit coupling, but for the values that name the coupling", "program": "dft", "known_error": "In our tests on 56 compounds of Tl, Pb or Bi, HSE06 without spin–orbit coupling missed the measured gap by 0.5 eV on average, and was usually too wide."}, "notes": ["The change that spin–orbit coupling makes to the gap is from HSE06 made self-consistent with it.", "In our tests on 16 gaps under 4 eV, HSE06 with the coupling was 0.2 eV narrower than measured on average, and it can be 1 eV narrower in an ionic crystal.", "Coordinates of k are in the reciprocal axes of the conventional cell."], "structure": {"cell": {"a": 8.39, "b": 8.267, "c": 4.203, "beta": 90.6}, "sites": [["Pb", "2a", 0, 0, 0], ["Pb", "2a", 0.4837, 0, 0.9485], ["Zr", "4b", 0.2133, 0.2505, 0.5209], ["O", "2a", 0.1613, 0, 0.5526], ["O", "2a", 0.7129, 0, 0.5795], ["O", "4b", 0.1873, 0.233, 0.0392], ["O", "4b", 0.4516, 0.2193, 0.5635]], "relaxed_in": "r²SCAN", "starting_structure": "a calculated one from the Materials Project"}, "values": {"band_gap_eV": 3.66, "gap_type": "direct", "valence_top_at": "zone-boundary point k = (1, 0, 0)", "conduction_bottom_at": "zone-boundary point k = (1, 0, 0)", "least_direct_gap_eV": 3.66, "band_gap_with_spin_orbit_eV": 3.41, "least_direct_gap_with_spin_orbit_eV": 3.41}, "ground_state": {"method": "r²SCAN", "program": "dft", "energy_above_hull_meV_per_atom": 38, "band_gap_eV": 3.09, "band_gap_with_spin_orbit_eV": 2.83, "magnetic_order": "none"}, "notes_on_the_results": {"notes": ["The remaining notes are on the crystal's structure and ground state.", "The crystal's relaxation began in space group Pm with 20 atoms in the primitive cell, and ended within 0.03 Å of the higher symmetry of space group Cm."]}, "run_times": {"this_property": ["HSE06 single point with band energies, 2 runs (10 atoms): 17 s (36 k-points, bands at 3 k-points) and 29 s (45 k-points, bands at 6 k-points) on 16 vCPUs.", "HSE06+SOC single point with band energies (10 atoms, 36 k-points, bands at 3 k-points): 1.8 min on 16 vCPUs (AMD EPYC).", "Together these used 41 vCPU-minutes."]}}